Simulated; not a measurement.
{"formula": "YAu2Cd", "space_group": "Fm-3m", "property": "plasma frequency and Fermi velocity", "method": {"name": "r²SCAN", "program": "The DFT code and BoltzTraP2 26.3.1", "known_error": "In our tests on 28 metals, its plasma frequencies missed the measured ones by 13% in the median and were mostly too high, most of all in the magnets Fe and FeSn, at 1.7 and 2.6 times the measured."}, "notes": ["BoltzTraP2 interpolated the bands from 220 irreducible k-points. The sums over the Fermi surface are at 300 K, without spin–orbit coupling. The plasma frequency is Drude's, unscreened. All electrons are taken to have one mean free path λ, which isn't calculated. Correlations that make electrons heavier are left out."], "structure": {"cell": {"a": 6.927}, "sites": [["Y", "4a", 0, 0, 0], ["Au", "8c", 0.25, 0.25, 0.25], ["Cd", "4b", 0.5, 0.5, 0.5]], "relaxed_in": "r²SCAN", "starting_structure": "a calculated one from the Materials Project"}, "values": {"plasma_frequency_eV": 6.72, "rms_fermi_velocity_1e5_m_per_s": 8.65, "resistivity_times_mean_free_path_1e-16_ohm_m2": 9.95}, "ground_state": {"method": "r²SCAN", "program": "dft", "energy_above_hull_meV_per_atom": 0, "magnetic_order": "none"}, "notes_on_the_results": {"notes": ["On their own k-mesh, these sums have 0.48 states per eV and atom at the Fermi level."]}, "run_times": {"this_property": ["r²SCAN single point with band energies, 5 runs (4 atoms, 8×8×8 k-mesh): from 9 s (bands at 45 k-points) to 15 s (bands at 320 k-points) on 4 vCPUs (Intel Xeon), summing to 60 s.", "BoltzTraP2, band interpolation and Boltzmann transport, 3 runs (4 atoms, 4 bands): from 8 s (45 irreducible k-points) to 14 s (220 irreducible k-points) on 4 vCPUs (AMD EPYC), summing to 30 s.", "Together these used 6.0 vCPU-minutes."]}}